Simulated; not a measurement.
{"defect": "a vacancy of O", "place": "1.6 Å from the electrode's outer plane at interface 1", "stack": "monoclinic HfO₂(010) between TiN(001) electrodes with 7.5 more O per nm²", "series": ["A vacancy of O (3-fold in the interior), in a stack of monoclinic HfO₂(010) between TiN(001) electrodes with 7.5 more O per nm², by its depth", "A vacancy of O at the interface, for monoclinic HfO₂ between electrodes, by the electrode", "A vacancy of O (4-fold in the interior), in a stack of monoclinic HfO₂(010) between TiN(001) electrodes with 7.5 more O per nm², by its depth"], "model": "The clean cell has 304 atoms and an area of 107 Å², with sides of 10.6 and 10.7 Å. It repeats the electrode and the oxide with no vacuum, so it's a shorted capacitor with two interfaces, whose outer planes of metal are 21.9 Å apart. The electrode is 5 atomic planes of rock-salt TiN(001). It's strained by +2.5% and −3.0% in the plane, to fit the oxide, which has r²SCAN's lattice. The oxide has 8 O atoms beyond its formula for each interface. From interface 1 to 2, its planes of 8 cations have 16, 16, 16, 16, 16, 16, 16 and 16 O atoms before, between and after them. The learned potential PET-MAD annealed its faces from 2200 K, with springs that kept the electrode whole and the layers from mixing. r²SCAN took the lowest of 3 such stacks, tried 14 local disturbances on it (none of the last round lowered it by over 0.06 eV), and relaxed its atoms and period. It is one model, and a real interface has many structures.", "method": "Plane-wave PAW DFT, with waves that fade out about a cutoff of 510 eV and end at 561, a shifted 2×2×1 k-mesh and 0.2 eV of Gaussian smearing, extrapolated to none. The meta-GGA r²SCAN relaxed all the atoms. The screened hybrid HSE06, the meta-GGA LAK and the GGA PBEsol are single points on its structures. Each functional's last run had a search for lower electronic states, and a free spin unless a note says otherwise. A hybrid gives the oxide the widest gap of these, and is the least suited to the metal. The learned potential PET-MAD relaxed 8 starts at this site. r²SCAN relaxed 2 of the resulting forms. Before r²SCAN's lowest form was chosen, another learned potential relaxed 64 distortions of the best so far, which gave no new form to try. The lattice is the clean stack's. Every formation energy includes r²SCAN's step to a 4×4×1 mesh, which is −0.04 eV. The oxide's band edges are its bulk's in the same functional, lined up by the potential at its inner atoms. The cell is neutral, so any charge on the defect comes from the electrodes, whose Fermi level sets it. Every value is for this cell's 9.4 × 10¹³ defects per cm², with no correction to a lone defect. Inside the oxide that density favours smaller charges, lowers a positive defect's levels and raises a negative one's. No value has vibrations or temperature.", "known_errors": "Against 10 measured barriers for electrons, in stacks with stoichiometric interfaces, HSE06 was 1.34 eV off on average (42% of their size), mostly too low. That failed our check, as it did no better between like cases than predicting no change. Against 8 measured barriers for electrons, in stacks with oxidised interfaces, HSE06 was 0.80 eV off on average (25% of their size), mostly too low. That failed our check, as it did no better between like cases than predicting no change. A defect's shift of the barrier had the measured sign in 9 of 9 cases in HSE06, as a median over sites, though 7 of those medians were under 0.1 eV. No formation energy or size of a shift was checked. Where this model's barriers differ from a real gate's, a defect inside the oxide can take another charge there, and its energy differs by about its charge times that. In r²SCAN, doubling the cell's area (at one k-point) lowered the formation energies of charged defects inside the oxide by 0.07 to 0.21 eV in HfO₂ (four cases, averaging 3.5% of their mean size) and by 0.4 to 0.5 eV in SiO₂ (three, 23%). It moved two in amorphous Al₂O₃ by −0.1 and +0.7 eV, the second of which had rebuilt the small cell's glass, and two at an interface by up to 0.06 eV. A harder search, from other random starts, agreed within 0.02 eV in 22 of 23 sampled cases, and lowered one O vacancy in a glass by 1.4 eV (23%). Both used only PET-MAD. Further starts from another learned potential lowered 5 of 50 cases by over 0.1 eV, by a median of 0.4 eV (19%) and up to 4.8, and the method says whether this case had those. No search annealed, so a lower form can still be missed, above all in a glass.", "notes": ["It's only metastable here: a relaxation in which the vacancy hopped or its surroundings rebonded gave a lower formation energy, of about 2.68 eV in r²SCAN."], "conventions": "A formation energy exchanges atoms with O₂ molecules. Edges and peaks count from the Fermi level, and the near atoms' places from the defect, with z rising through the oxide from interface 1 to 2. The barrier runs from the Fermi level to the oxide's conduction edge. The bands' shift fades towards a far electrode because the two are shorted. The barrier's shift follows that of the bands back to the nearer interface, and a positive one raises the electrode's effective work function. A peak is one in the density of Kohn–Sham states on the oxide's atoms near the defect, between −5 and +2.8 eV, and isn't a charge transition level. An orbital of both spins that lay wholly on those atoms would count as two states. The energy of moving this site's O atom elsewhere is the vacancy's formation energy plus that of the O in its new place, in a separate cell with r²SCAN's structure, so the two don't interact. A negative scavenging energy means that the electrode's interior would take it. An O that is added at the interface often takes another's site and pushes that one along it or into the oxide, so its energy depends on this model's structure.", "the_site_in_the_clean_stack_in_r²SCAN": [{"atom": "O289", "bonds_angstrom": ["Ti 1.78", "Hf 1.96"], "bader_charge": -1.16}], "formation_energy_eV": {"HSE06": 3.74, "LAK": 3.95, "r²SCAN": 3.84, "PBEsol": 3.34}, "scavenging_energies_eV": {"on an inner site of the electrode's N, which is pushed towards the interface or into it": {"HSE06": 3.17, "LAK": 3.37, "r²SCAN": 3.14, "PBEsol": 2.49}, "in a vacancy of N that the electrode already has": {"HSE06": -1.0, "LAK": -1.24, "r²SCAN": -1.34, "PBEsol": -1.45}}, "moving_its_O_to_the_nearer_interface_eV": {"HSE06": 1.48, "LAK": 1.69, "r²SCAN": 1.53, "PBEsol": 0.98}, "electron_barrier_of_the_clean_interface_eV": {"HSE06": 2.23, "LAK": 2.04, "r²SCAN": 1.93, "PBEsol": 1.67}, "shift_of_that_barrier_eV": {"HSE06": -0.22, "LAK": -0.22, "r²SCAN": -0.21, "PBEsol": -0.19}, "agreement_of_the_functionals": {"formation_energy": "the same sign in all, with a spread of 0.61 eV, or 16% of its mean size", "shift_of_the_barrier": "the same sign in all, with a spread of 0.03 eV, or 14% of its mean size"}, "relaxed_structure": {"r²SCAN": {"bonds_angstrom": {"Ti115": {"N83": 1.91, "N117": 2.02, "N116": 2.06, "N97": 2.09, "N98": 2.09}, "Hf132": {"O140": 1.99, "O290": 2.01, "O144": 2.01, "O122": 2.05, "O147": 2.13}}, "distances_across_the_vacancy_angstrom": {"Ti115–Hf132": {"now": 3.71, "clean": 3.34}}, "new_bonds_between_host_atoms_angstrom": {"N99–Ti103": 2.42, "N100–Ti103": 2.42}, "largest_move_of_a_host_atom_angstrom": {"within 5 Å": 0.38, "beyond": 0.22}, "near_atoms_angstrom": {"Hf132": [0.21, -1.41, 1.49], "Ti115": [-0.21, -0.33, -2.03], "O140": [0.37, 0.45, 2.16], "O122": [-1.52, -1.82, 0.46], "N116": [0.13, 1.7, -1.87], "O128": [2.58, 0.31, 0.2], "N97": [1.84, -0.74, -1.9], "O293": [-0.8, 2.64, 0.28], "O290": [1.38, -2.51, 0.28], "Ti114": [2.14, 1.37, -1.37], "N117": [-2.19, 0.03, -1.92], "O296": [1.66, 2.59, 0.14], "N98": [-0.51, -2.4, -1.9], "Hf136": [2.08, 1.53, 1.77], "Ti119": [-2.02, 2.18, -1.07], "O127": [-3.09, 0.89, 0.08], "Ti110": [-2.48, -1.97, -1.25], "O144": [-0.93, -2.31, 2.89], "O147": [1.71, -2.03, 2.88], "N83": [-0.19, -0.31, -3.94]}}}, "electrons": {"HSE06": {"oxide_edges_nearest_the_defect_in_the_clean_stack_eV": {"valence": -3.45, "conduction": 2.23}, "those_edges_as_the_layer_of_defects_shifts_them_eV": {"valence": -3.6, "conduction": 2.08}, "peaks_that_it_adds_in_that_gap": "none found", "bader_electrons_gained_by_the_electrode": 0.92, "bader_charges": {"Ti115": 1.95, "Hf132": 2.71}, "their_changes_from_the_clean_stack": {"Ti115": -0.17, "Hf132": -0.04}, "spin_on_the_near_atoms_muB": 0.0, "shift_of_the_oxide's_bands_eV_by_distance_from_that_interface": {"5 Å": -0.15, "8 Å": -0.16, "11 Å": -0.13, "14 Å": -0.09, "18 Å": -0.06}}, "LAK": {"oxide_edges_nearest_the_defect_in_the_clean_stack_eV": {"valence": -2.76, "conduction": 2.04}, "those_edges_as_the_layer_of_defects_shifts_them_eV": {"valence": -2.91, "conduction": 1.89}, "peaks_that_it_adds_in_that_gap": "none found", "bader_electrons_gained_by_the_electrode": 0.91, "bader_charges": {"Ti115": 1.97, "Hf132": 2.7}, "their_changes_from_the_clean_stack": {"Ti115": -0.17, "Hf132": -0.05}, "spin_on_the_near_atoms_muB": 0.0, "shift_of_the_oxide's_bands_eV_by_distance_from_that_interface": {"5 Å": -0.15, "8 Å": -0.15, "11 Å": -0.13, "14 Å": -0.09, "18 Å": -0.06}}, "r²SCAN": {"oxide_edges_nearest_the_defect_in_the_clean_stack_eV": {"valence": -2.65, "conduction": 1.93}, "those_edges_as_the_layer_of_defects_shifts_them_eV": {"valence": -2.8, "conduction": 1.79}, "peaks_that_it_adds_in_that_gap": "none found", "bader_electrons_gained_by_the_electrode": 0.87, "bader_charges": {"Ti115": 1.9, "Hf132": 2.65}, "their_changes_from_the_clean_stack": {"Ti115": -0.17, "Hf132": -0.04}, "spin_on_the_near_atoms_muB": 0.0, "shift_of_the_oxide's_bands_eV_by_distance_from_that_interface": {"5 Å": -0.14, "8 Å": -0.15, "11 Å": -0.12, "14 Å": -0.08, "18 Å": -0.06}}, "PBEsol": {"oxide_edges_nearest_the_defect_in_the_clean_stack_eV": {"valence": -2.3, "conduction": 1.67}, "those_edges_as_the_layer_of_defects_shifts_them_eV": {"valence": -2.43, "conduction": 1.54}, "peaks_that_it_adds_in_that_gap": "none found", "bader_electrons_gained_by_the_electrode": 0.83, "bader_charges": {"Ti115": 1.79, "Hf132": 2.54}, "their_changes_from_the_clean_stack": {"Ti115": -0.16, "Hf132": -0.04}, "spin_on_the_near_atoms_muB": 0.0, "shift_of_the_oxide's_bands_eV_by_distance_from_that_interface": {"5 Å": -0.13, "8 Å": -0.14, "11 Å": -0.11, "14 Å": -0.08, "18 Å": -0.05}}}, "run_times": ["search of the defect's forms with the learned potential PET-MAD, 5 runs (303 to 305 atoms): 111 to 719 s each on 16 vCPUs (AMD EPYC, Intel Xeon).", "relaxation with r²SCAN, 21 runs (303 to 305 atoms): 142 to 1,167 s each on 16 vCPUs (AMD EPYC, Intel Xeon).", "single point with r²SCAN, 12 runs (303 to 305 atoms): 286 to 1,407 s each on 32 vCPUs (AMD EPYC, Intel Xeon).", "relaxations with a learned potential, and not DFT, 5 runs (303 to 305 atoms): 11 to 15 s each on one shared H100.", "single point with HSE06, 6 runs (303 to 305 atoms): 496 to 1,421 s each on one H200.", "single point with LAK, 6 runs (303 to 305 atoms): 709 to 1,448 s each on 32 vCPUs (AMD EPYC).", "single point with PBEsol, 6 runs (303 to 305 atoms): 434 to 1,113 s each on 32 vCPUs (AMD EPYC, Intel Xeon).", "survey of an interstitial's places with the learned potential PET-MAD, 2 runs (305 atoms): 151 to 226 s each on 16 vCPUs (Intel Xeon)."]}